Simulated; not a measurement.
{"formula": "Al8SbAs7", "space_group": "F-43m", "property": "surface energy and band edges", "of": {"face": "(1 0 0)", "terminations": ["half a plane of Al, with 4 As at 1.41 Å beneath it as cut", "half a plane of Al, with SbAs3 at 1.46 Å beneath it as cut"]}, "method": {"name": "r²SCAN on a slab, with HSE06 for the band edges that are marked so", "program": "dft", "known_error": "In our tests on ten faces, ionisation energies were on average 0.4 eV off in HSE06 and 0.8 in r²SCAN, and up to 1.1 and 1.7 too low (MgO), and seven faces' affinities 0.3 and 0.4 eV off on average, and up to 0.9 and 1.2; the surface energy is untested."}, "notes": ["The band edges are the crystal's own, and leave out the face's states in the gap, which either side may hold.", "The cut leaves half of one plane on each side, and a face that ends in a whole plane can have very different values.", "The cut breaks 10.6 Al–As (2.46 to 2.49 Å) and 1.5 Al–Sb (2.59 Å) bonds per nm², for the two new faces together.", "The slab's two sides differ, so its energy and stress are their means, and any pair of numbers is in the order of the terminations.", "The slab is bare and stoichiometric. A learned potential (PET-OMat) chose its cut and starting positions, from which r²SCAN relaxed it, with its middle held. A reconstruction may have been missed.", "The remaining notes are on the crystal's structure and ground state.", "The gap in r²SCAN is typically 20 to 30% too narrow, by our tests.", "With spin–orbit coupling a gap in r²SCAN is usually too narrow, so it needn't be nearer the real one than the gap without."], "caution": "Some of these results are doubtful; see the notes after them.", "values": {"mean_surface_energy_J_per_m2": 1.11, "ionisation_energy_eV": [5.53, 5.32], "electron_affinity_eV": [4.15, 3.93], "ionisation_energy_hse06_eV": [5.7, 5.49], "electron_affinity_hse06_eV": [4.04, 3.83], "empty_surface_states_below_conduction_bottom_eV": 0.23, "mean_tensile_surface_stress_averaged_over_directions_N_per_m": -0.2, "outer_atoms_move_out_from_slab_middle_A": [{"Al": {"least": -1.83, "greatest": -1.17}}, {"Al": {"least": -1.59, "greatest": -1.37}}]}, "structure": {"cell": {"a": 11.485}, "sites": [["Al", "16e", 0.13, 0.13, 0.13], ["Al", "16e", 0.6246, 0.6246, 0.6246], ["Sb", "4a", 0, 0, 0], ["As", "4b", 0.5, 0.5, 0.5], ["As", "24g", 0.5004, 0.25, 0.25]], "relaxed_in": "r²SCAN", "starting_structure": "an ordered model of a disordered alloy, made by putting other elements into a structure from the Materials Project or the Crystallography Open Database and relaxing it with the learned potential PET-OMat", "slab": {"atoms": 48, "thickness_A": 17.2, "surface_cell": {"a": 8.12, "b": 8.12, "gamma": 90.0}}}, "ground_state": {"method": "r²SCAN", "program": "dft", "energy_above_hull_meV_per_atom": 20, "magnetic_order": "none"}, "notes_on_the_results": {"notes": ["Relaxing moves Al atoms by up to 1.8 Å, so the values are of a face that has rearranged, and may no longer end as it was cut.", "The final run, on a finer mesh than the relaxation's, leaves forces of up to 0.17 eV/Å, so the moves are rough.", "The values leave out spin–orbit coupling, which takes the crystal's gap from 1.38 to 1.26 eV, and can move both band edges."]}, "run_times": {"this_property": ["The learned potential PET-OMat, first guess at the structure, which DFT may not use (16 atoms): 8 s on 4 vCPUs (AMD EPYC).", "The learned potential PET-OMat, screening and relaxations of candidate slabs, 4 runs (at most 128 atoms): from 61 s (1 face) to 4.2 min (7 faces) on 16 vCPUs, summing to 8.9 min.", "r²SCAN single point, 20 runs: from 14 s (48 atoms, 9 k-points, cell with vacuum) to 8.8 min (160 atoms, 16 k-points, cell with vacuum) on 16 vCPUs (AMD EPYC), summing to 39 min.", "r²SCAN single point, 4 runs: from 14 s (16 atoms, 36 k-points) to 36 s (16 atoms, 90 k-points) on 4 vCPUs (AMD EPYC), summing to 93 s.", "r²SCAN relaxation in a fixed cell, 4 runs (4 k-points, cell with vacuum): from 19 s (32 atoms, 6 steps) to 49 s (80 atoms, 5 steps) on 16 vCPUs (AMD EPYC), summing to 2.0 min.", "r²SCAN single point with band energies, 2 runs (cell with vacuum): 46 s (48 atoms, 9 k-points, bands at 16 k-points) and 1.7 min (80 atoms, 6 k-points, bands at 14 k-points) on 16 vCPUs (AMD EPYC).", "r²SCAN single point with band energies, 2 runs (16 atoms, bands at 1 k-point): 8 s (3×3×3 k-mesh) and 12 s (4×4×4 k-mesh) on 4 vCPUs (AMD EPYC).", "HSE06 single point (16 atoms, 4×4×4 k-mesh): 20 s on 16 vCPUs (AMD EPYC).", "HSE06 single point, 2 runs (4 k-points, cell with vacuum): 3.5 min (32 atoms) and 17 min (48 atoms) on 16 vCPUs (AMD EPYC).", "Together these used 20 vCPU-hours.", "These runs were for 6 cuts of its faces together."]}}